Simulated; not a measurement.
{"film": "amorphous In–Ga oxide (In:Ga = 3:1)", "defect": "one added H", "method": "Plane-wave PAW DFT in VASP 6.6.1, with the potentials In_d, Ga_d_GW, Zn, O and H, at 450 eV, in a periodic amorphous cell of about 72 metal atoms, made self-consistent at the one k-point (¼, ¼, ¼). Each run begins with a rough one in PBEsol, which in a charged cell gives a BRMIX warning, as it starts from neutral atoms. Every run is a single point at a structure that r²SCAN relaxed in our DFT code, in a cell that a learned potential had quenched. A defect's structure is a minimum from a search about one site. It needn't be the lowest there, nor its charge the stable one. The cell has one defect for about 100 O, and a uniform background cancels any charge. Its O are matched to the perfect film's by the least movement, which also names any vacant site, and a distance from the defect is from the nearest of that site and its H. The O K edge is the absorption of X-rays by one O's 1s electron, in the dipole approximation, as the mean of three polarisations. The cell is made self-consistent, without spin, with a whole 1s electron or half of one taken from that O and from the cell, in the meta-GGA r²SCAN or LAK. With that density held, the empty levels are found at four special k-points. A line's energy is its level, plus the cost in total energy of the whole hole in the same functional, plus one constant for each method, which puts crystalline ZnO's highest peak at 537.6 eV, the median of seven published spectra, which span 1.1 eV. Lines are Gaussians, 1 eV wide at half height, and there are no vibrations or excitations of a second electron. Everything is for 528 to 548 eV. The edge is where the cross-section first reaches 0.25 Mb, the mean energy is weighted by it, and a peak is a maximum that stands out by 3% of the highest. An initial-state shift is the depth of r²SCAN's 1s level with no hole, less the mean in the perfect cell. For that, the levels of the half of the atoms that lie furthest from the defect are aligned with the perfect cell's. The O is the hydroxyl's, or at a vacancy the one within 4 Å whose level the vacancy changes most, up or down. It's compared with the O at the same site of the perfect film. A film's spectrum would be the mean over all its O. The initial-state shifts aren't corrected for the charged defect's periodic images or background. In, Ga and Zn count as bonded to O within 2.65, 2.35 and 2.5 Å, and to H within 2.45, 2.2 and 2.25, and H to O within 1.3.", "film's_making": "The film is modelled by 8 cubic, periodic and stoichiometric cells of 180 atoms, with no surface and no hydrogen of their own. A learned potential cooled each from a melt, at 10 K/ps from 1,900 to 700 K, at no pressure. r²SCAN relaxed the cells to zero pressure, though a cube keeps a shear stress of about 1 GPa, and aged them: it put a vacancy (neutral, and +2) or a proton at each O, or a hydride beside each metal atom, relaxed, undid that and relaxed again, and kept any form that was over 0.04 eV lower with no O–O or metal–metal bond. A wider search can still find lower ones. A sputtered or ALD film isn't made so, and its structure may differ.", "known_errors": "At three sites in r²SCAN with a whole hole, a 3×3×3 mesh in place of the four k-points changed the cross-section by 1% on average, and moved the edge and peaks by at most 0.1 eV, though a faint peak can come or go. No larger cell was tried, and no second code has repeated a spectrum.", "lab_check": "Six measured peaks of crystalline β-Ga₂O₃, In₂O₃ and Mg(OH)₂ were compared with our nearest ones. On the scale that we had fixed beforehand, from the highest peaks of ZnO and MgO, r²SCAN's with a whole hole were 1.0 eV off on average, or 30% of the peaks' spacing, which misses our bar of 15%. That matched different peaks of MgO, so after seeing the spectra we set the scale here on ZnO alone. On it the miss is 0.5 eV (15%) with a whole hole in either functional, which is no fresh test. Half a hole does as well on the oxides, but gives no separate first peak in the hydroxide. The heights weren't checked, and we found no measured spectrum of a film like these or of a defect.", "series": "O K edges: added H atoms in amorphous In–Ga oxide (In:Ga = 3:1)", "cell": {"name": "cell 8, site 91", "atoms_with_no_defect": "In54 Ga18 O108", "side_Å": 13.25, "film's_density_g/cm³": 6.51}, "charge": "+1", "hydrogen_is": "a hydroxyl", "atoms_within_4_Å_of_the_defect_or_described_below,_by_their_numbers_in_this_cell,_xyz_in_Å": "H 180: 0.00 0.00 0.00; O 135: -0.46 0.37 0.81; O 140: 0.72 -0.64 -1.43; Ga 61: -2.38 -0.09 0.26; In 44: 0.52 -0.68 2.47; In 26: 1.63 1.19 -1.84; O 173: -2.14 -1.54 -0.88; O 145: -0.63 -2.32 1.46; O 177: 1.32 2.55 -0.27; O 96: -2.33 1.69 -0.35; In 0: -0.69 2.80 0.36; In 29: 1.76 -2.45 -0.64; O 91: 2.15 -1.75 1.36; In 6: -0.85 -1.69 -2.55; O 103: 0.01 1.98 -3.04; O 87: 2.29 0.51 2.83; O 115: -3.12 -0.30 1.97; O 172: -0.02 -3.42 -1.46; In 27: -1.44 -3.51 0.00; O 179: -0.72 0.46 3.84; O 167: 3.69 1.37 0.24; O 80: 3.58 -1.46 -1.02", "O": "atom 135", "is": "a hydroxyl's O", "neighbours_(and_how_many_O_each_metal_has)": "Ga at 2.05 Å (5 O), In at 2.20 Å (6 O), In at 2.47 Å (5 O); H at 1.000 Å", "from_the_defect_Å": 1.0, "in_the_perfect_film": "Ga at 1.94 Å (5 O), In at 2.17 Å (6 O), In at 2.26 Å (5 O), In at 2.26 Å (5 O)", "moved_from_there_Å": 0.68, "initial-state_shift_in_r²SCAN_eV": 0.61, "of_which_the_change_from_the_perfect_film_eV": 0.79, "absorption_in_the_perfect_film": {"cross-section_in_Mb_at_every_0.5_eV_from_528_eV": {"r²SCAN, whole hole": "0.00 0.00 0.00 0.00 0.01 0.02 0.07 0.18 0.40 0.67 0.90 1.08 1.05 0.76 0.47 0.45 0.59 0.67 0.72 0.75 0.71 0.62 0.55 0.61 0.72 0.72 0.59 0.48 0.44 0.42 0.37 0.32 0.32 0.33 0.35 0.37 0.38 0.42 0.43 0.40 0.37", "r²SCAN, half a hole": "0.00 0.00 0.00 0.01 0.03 0.06 0.12 0.25 0.43 0.64 0.89 1.09 1.08 0.79 0.57 0.61 0.70 0.78 0.88 0.91 0.81 0.68 0.65 0.77 0.90 0.88 0.72 0.59 0.57 0.52 0.43 0.39 0.40 0.41 0.43 0.45 0.48 0.49 0.46 0.42 0.41", "LAK, whole hole": "0.00 0.00 0.00 0.00 0.01 0.03 0.08 0.19 0.42 0.67 0.90 1.06 1.01 0.74 0.47 0.46 0.59 0.65 0.69 0.71 0.68 0.59 0.52 0.56 0.67 0.68 0.57 0.46 0.42 0.41 0.36 0.32 0.32 0.33 0.35 0.37 0.39 0.42 0.42 0.40 0.37"}, "peaks_in_eV_(and_Mb)": {"r²SCAN, whole hole": "533.7 (1.10), 537.5 (0.75), 540.2 (0.74), 546.8 (0.43)", "r²SCAN, half a hole": "533.7 (1.12), 537.3 (0.91), 540.2 (0.91), 546.3 (0.49)", "LAK, whole hole": "533.7 (1.07), 537.5 (0.71), 540.3 (0.69), 546.7 (0.43)"}, "edge_eV": {"r²SCAN, whole hole": 531.69, "r²SCAN, half a hole": 531.49, "LAK, whole hole": 531.65}, "mean_energy_eV": {"r²SCAN, whole hole": 538.61, "r²SCAN, half a hole": 538.76, "LAK, whole hole": 538.59}}, "absorption_with_the_defect": {"cross-section_in_Mb_at_every_0.5_eV_from_528_eV": {"r²SCAN, whole hole": "0.00 0.00 0.00 0.00 0.00 0.00 0.00 0.00 0.02 0.06 0.16 0.34 0.50 0.64 0.80 0.86 0.77 0.76 0.88 0.97 1.06 1.30 1.42 1.22 0.90 0.74 0.74 0.70 0.55 0.42 0.37 0.37 0.40 0.36 0.31 0.30 0.31 0.31 0.28 0.28 0.28", "r²SCAN, half a hole": "0.00 0.00 0.00 0.00 0.00 0.00 0.01 0.02 0.05 0.11 0.21 0.33 0.43 0.55 0.70 0.77 0.67 0.61 0.71 0.75 0.75 0.84 1.08 1.36 1.41 1.34 1.33 1.23 0.97 0.71 0.56 0.53 0.48 0.42 0.40 0.40 0.40 0.37 0.36 0.35 0.34", "LAK, whole hole": "0.00 0.00 0.00 0.00 0.00 0.00 0.00 0.00 0.02 0.06 0.14 0.31 0.47 0.61 0.78 0.89 0.83 0.79 0.87 0.96 1.07 1.28 1.37 1.18 0.86 0.68 0.68 0.69 0.57 0.43 0.37 0.36 0.40 0.38 0.32 0.30 0.30 0.31 0.28 0.27 0.28"}, "peaks_in_eV_(and_Mb)": {"r²SCAN, whole hole": "535.4 (0.86), 538.9 (1.42)", "r²SCAN, half a hole": "535.4 (0.77), 539.8 (1.42)", "LAK, whole hole": "535.5 (0.89), 538.9 (1.38), 544.1 (0.40)"}, "edge_eV": {"r²SCAN, whole hole": 533.26, "r²SCAN, half a hole": 533.15, "LAK, whole hole": 533.35}, "mean_energy_eV": {"r²SCAN, whole hole": 539.32, "r²SCAN, half a hole": 539.98, "LAK, whole hole": 539.34}}, "change_from_the_perfect_film_eV": {"edge": {"r²SCAN, whole hole": 1.57, "r²SCAN, half a hole": 1.65, "LAK, whole hole": 1.7}, "mean energy": {"r²SCAN, whole hole": 0.71, "r²SCAN, half a hole": 1.23, "LAK, whole hole": 0.75}}, "run_times": ["r²SCAN ground state, with core levels and field gradients, in VASP, 2 runs (180 to 181 atoms): 496 to 670 s each on 16 vCPUs (AMD EPYC, Intel Xeon).", "r²SCAN single point with a core hole, and its absorption at that density, in VASP, 2 runs (180 to 181 atoms): 2,327 to 2,574 s each on 16 vCPUs (AMD EPYC, Intel Xeon).", "r²SCAN single point with half a core hole, and its absorption at that density, in VASP, 2 runs (180 to 181 atoms): 1,568 to 1,954 s each on 16 vCPUs (Intel Xeon).", "LAK single point with a core hole, and its absorption at that density, in VASP, 2 runs (180 to 181 atoms): 2,644 to 2,782 s each on 16 vCPUs (AMD EPYC).", "LAK ground state, with core levels and field gradients, in VASP, 2 runs (180 to 181 atoms): 901 to 909 s each on 16 vCPUs (AMD EPYC)."]}